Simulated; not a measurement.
{"formula": "Ag8Zn4Bi", "space_group": "I4/mmm", "property": "Bader charges", "method": {"name": "r²SCAN, with Bader's analysis of the density", "program": "our DFT code", "known_error": "In our tests on over 100 crystals, our DFT code's and VASP's mean charges of an element differed by 0.01 e in the median, and by about 0.3 e at most, in perchlorates, where our DFT code's match a calculation with all the electrons."}, "notes": ["Sites are numbered by element in the order of the structure's list, and are given only where an element's atoms differ by 0.05 e or more.", "A Bader charge is not an oxidation state: in a salt it's usually smaller, and in an alloy it also counts how the atoms share the space.", "Our own script averages the atoms' charges, and gives any maximum of the density on a bond between two like atoms of a non-metal or metalloid to those atoms.", "Electrons between the atoms, as in an electride, count as an atom's unless the density has a maximum there.", "The values leave out spin–orbit coupling."], "structure": {"cell": {"a": 9.331, "c": 5.212}, "sites": [["Ag", "8i", 0.3508, 0, 0], ["Ag", "8j", 0.2805, 0.5, 0], ["Zn", "8f", 0.25, 0.25, 0.25], ["Bi", "2a", 0, 0, 0]], "relaxed_in": "r²SCAN", "starting_structure": "a calculated one from the Alexandria database"}, "values": {"mean_charges_e": {"Ag": -0.13, "Zn": 0.22, "Bi": 0.19}, "charges_of_unlike_sites_e": {"Ag1": -0.09, "Ag2": -0.18}, "mean_basin_volumes_Å3": {"Ag": 18.2, "Zn": 13.6, "Bi": 27.1}}, "ground_state": {"method": "r²SCAN", "program": "our DFT code", "energy_above_hull_meV_per_atom": 29, "magnetic_order": "none"}, "run_times": {"this_property": ["Our DFT code, r²SCAN single point with Bader charges (13 atoms, 384 k-points): 33 s on 4 vCPUs (AMD EPYC)."]}}